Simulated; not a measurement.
{"formula": "ScAu4", "space_group": "I4/m", "property": "optical response and colour of a metal", "method": {"name": "r²SCAN", "program": "dft", "known_error": "In our tests on 21 metals, its reflectance near 633 nm missed the measured one by 4 percentage points in the median, but by 19 to 28 in copper, TiN and AuAl₂, and in an earlier test by 38 in VN."}, "notes": ["The spectrum is that of independent particles, without local fields or spin–orbit coupling. The free electrons' damping isn't calculated, but taken as 0.1 eV. The transitions between bands are smeared by 0.1 eV, and their lifetimes, which would smooth peaks and dips, are left out.", "A reflectance is a flat surface's at normal incidence, and the colour is that of its mirror reflection in daylight. They and ε are means over polarisations. The film is free-standing and has that mean ε, and the sunlight is AM1.5G. The sphere is far smaller than the wavelength, and a value for a range is a mean over photon energy.", "r²SCAN puts the filled d bands of Au too high, so any transitions from them begin too low, in a true metal by some tenths of an eV.", "The lowest plasmon is taken as the first energy at which ε₁ rises through zero with an ε₂ under 2, or under 5 if that zero is sharp. The strongest peak of energy loss can lie far higher. Over 8 eV ε₁ often grazes zero, so the plasmon can be many eV wide, and another zero could have counted. Its energy hasn't been tested against measurement."], "structure": {"cell": {"a": 6.61, "c": 4.053}, "sites": [["Sc", "2a", 0, 0, 0], ["Au", "8h", 0.2031, 0.3977, 0]], "relaxed_in": "r²SCAN", "starting_structure": "a calculated one from the Materials Project"}, "values": {"unscreened_plasma_energy_of_free_electrons_eV": 4.73, "least_unscreened_plasma_energy_over_polarisations_eV": 4.63, "polarisation_of_plasmon_and_onset": "none, as they are those of the mean ε", "lowest_plasmon_eV": 11.0, "interband_onset_eV": null, "reflectance_percent": {"450 nm": 53, "550 nm": 56, "633 nm": 60, "650 nm": 60}, "permittivity_at_633_nm": {"ε1": -0.93, "ε2": 27}, "interband_ε2": {"0.5 eV": 11, "0.75 eV": 9.1, "1 eV": 11, "1.25 eV": 23, "1.5 eV": 36, "2 eV": 26, "3 eV": 13, "5 eV": 7.3}, "plasmonic_quality_−ε1/ε2_at_633_nm": 0.03, "colour_CIELAB": {"L*": 80, "a*": 1, "b*": 4, "C*": 4}, "sunlight_absorbed_by_an_opaque_piece_percent": 43, "daylight_through_a_10_nm_film_percent": 20, "width_of_hyperbolic_range_eV": 0.0, "absorption_of_a_small_sphere_in_water_um2_per_um3": {"400 to 700 nm": 14, "700 to 1350 nm": 3.7}, "mean_interband_ε2_from_800_to_2500_nm": 18}, "ground_state": {"method": "r²SCAN", "program": "dft", "energy_above_hull_meV_per_atom": 0, "magnetic_order": "none"}, "notes_on_the_results": {"notes": ["The free electrons' plasma energy is 4.73 eV (4.8 across c and 4.6 along c). The mean ε₁ first rises through zero at 0.87 eV, but with an ε₂ of 12 that is too damped to count as a plasmon. The lowest zero that is sharp, or has little loss, is the plasmon at 11.00 eV.", "Up to 8 eV, the mean ε₂ of the transitions between bands has a local peak of 36 at 1.6 eV. It is already over 1 at 0.3 eV, the lowest energy that is looked at, so no onset is given. A clear window, in which it stays under 1 just above the plasmon, is looked for only where the plasmon lies under 5 eV.", "At 633 nm, by axis, ε is 3.3 + 28i across c and −9.3 + 24i along c. Depending on the polarisation, it reflects 57% across c and 65% along c, a contrast of 7 points by the unrounded values.", "The absorption of a small sphere of it in water has no strong, clear peak between 0.5 and 5 eV, but rises to 73 μm² per μm³ by 5 eV. The sphere's plasmon needs ε₁ near −3.5 and a small ε₂.", "From 1.65 eV to 2.11 eV, ε₁ is negative for one polarisation and positive for another, and that is the widest of several such stretches. But to count as hyperbolic it has to be larger in size than ε₂ in both, and no such range is 0.05 eV wide. Within that stretch it comes nearest at 1.80 eV, where ε is 6.6 + 28i across c and −10 + 34i along c."]}, "run_times": {"this_property": ["r²SCAN single point with independent-particle optics (5 atoms, 768 k-points, 32 empty bands): 6.8 min on 4 vCPUs (AMD EPYC)."]}}